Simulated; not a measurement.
{"formula": "Ba8Sb5Br", "space_group": "I-4", "property": "Mössbauer parameters", "of": {"nucleus": "121Sb"}, "method": {"name": "r²SCAN+rVV10", "program": "dft", "known_error": "In our tests its isomer shifts missed 16 measured ones by 0.5 mm/s on average, and its quadrupole couplings missed 83 measured ones of various elements, three of them Sb's, by 10% in the median."}, "notes": ["The parameters are for atoms at rest. Velocities are for the γ ray of 37.13 keV. The coupling is eQVzz, for the ground level's tabulated quadrupole moment Q of −543 mb (Stone, IAEA, INDC(NDS)-0833, 2021). A site's number counts its element's sites in the structure's order.", "The isomer shift is against InSb, from the density at the nucleus by a straight line that is fitted to the measured shifts of 16 sites. In our tests that line put InSb itself at +0.47 mm/s, and not at zero. How well it ranks similar crystals hasn't been tested.", "Spin–orbit coupling is left out, which can move the gradients at and beside Sb. In our tests it moved some heavy elements' by next to nothing, and Bi's in Bi₂Se₃ by over half.", "Where the asymmetry is near 1, the signs and Vzz's axis say little.", "The remaining notes are on the crystal's structure and ground state.", "Without spin–orbit coupling, a narrow gap in r²SCAN+rVV10 of a compound of Sb, Te, Hg or Tl can be too wide as well as too narrow.", "With spin–orbit coupling a gap in r²SCAN+rVV10 is usually too narrow, so it needn't be nearer the real one than the gap without."], "structure": {"cell": {"a": 10.415, "c": 10.441}, "sites": [["Ba", "8g", 0.0734, 0.317, 0.9362], ["Ba", "8g", 0.0746, 0.1727, 0.302], ["Sb", "2a", 0, 0, 0], ["Sb", "8g", 0.1289, 0.2481, 0.6209], ["Br", "2c", 0, 0.5, 0.25]], "relaxed_in": "r²SCAN+rVV10", "starting_structure": "a calculated one from the Open Quantum Materials Database"}, "values": {"sites": {"Sb1": {"isomer_shift_mm_per_s": 1.15, "quadrupole_coupling_mm_per_s": -2.76, "Vzz_1e21_V_per_m2": 6.3, "asymmetry": 0, "Vzz_axis": "along c"}, "Sb2": {"isomer_shift_mm_per_s": 1.19, "quadrupole_coupling_mm_per_s": -2.38, "Vzz_1e21_V_per_m2": 5.42, "asymmetry": 0.94, "Vzz_axis": "at 90° to its shortest bond (to Ba)"}}, "mean_isomer_shift_mm_per_s": 1.18}, "ground_state": {"method": "r²SCAN+rVV10", "program": "dft", "energy_above_hull_meV_per_atom": 0, "magnetic_order": "none"}, "notes_on_the_results": {"notes": ["By Löwdin's projections, Sb1's valence shell holds 1.52 s and 3.97 p electrons, of which the p orbital along the axis of Vzz holds 1.30 electrons, and the two across it 1.34 each on average; Sb2's valence shell holds 1.52 s and 3.99 p electrons, of which the p orbital along the axis of Vzz holds 1.32 electrons, and the two across it 1.33 each on average. These counts move charge from anions to cations, so they compare only between sites with like neighbours, and to about 0.03 electron. In our tests an imbalance of under 0.2 electron followed the gradient poorly. In a few test crystals an s electron was worth about −19 mm/s of shift, and a p electron +1."]}, "run_times": {"this_property": ["r²SCAN+rVV10 single point with electric field gradients (14 atoms, 4×4×4 k-mesh): 69 s on 4 vCPUs (Intel Xeon).", "r²SCAN+rVV10 single point (14 atoms, 4×4×4 k-mesh): 43 s on 4 vCPUs (Intel Xeon).", "Together these used 7.5 vCPU-minutes."]}}